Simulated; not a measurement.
{"film": "Mo", "face": "Mo(111)", "precursor": "Mo(PhEt)2", "co_reactants": ["CH3OH"], "abbreviations": {"PhEt": "ethylbenzene, C8H10"}, "about": "A calculated cycle of thermal atomic layer deposition (ALD), in growth on one face of the film itself, so it says nothing of nucleation on another material. Its values are calculated, and use a measurement only where they say so. The precursor and the process may never have been tried, and volatility wasn't calculated. * marks an adsorbed species, (g) a gas and (s) a solid. Formulas show which atoms are joined, and no multiple bonds.", "caveat": "In rev-vdW-DF2's tests of this slab with Cl, CO and an adatom, a finer k-mesh than the energies' moved an energy of adsorption by up to 0.03 eV (1.5%), a wider cell (where the site was the same) by 0.010 eV (0.6%), and more held layers by 0.06 eV (3.7%), where the percentages are of those energies' mean size.", "series": ["Thermal ALD on Mo(111) with CH3OH, in which the metal's precursor changes", "Thermal ALD on Mo(111) from Mo(PhEt)2, in which the co-reactant changes", "Thermal ALD from Mo(PhEt)2 and CH3OH, in which the film or its face changes"], "conditions": "Mo(PhEt)2 at 10 Pa for 2 s, then CH3OH at 100 Pa for 10 s, each followed by 5 s in vacuum.", "method": {"slab": "The slab was cut from the crystal at rev-vdW-DF2's lattice (a = 3.149 Å), and is 9.7 Å thick, with its lowest 50% of atoms held. In rev-vdW-DF2 its surface energy is 8% above that of the lowest face that was tried, (110).", "dft": "Plane-wave PAW DFT in our DFT code. Each adsorbed fragment and each step was calculated alone on a slab about 11 to 14 Å wide. Learned potentials proposed poses and paths, and rev-vdW-DF2 gave the structures and the adsorbates' harmonic vibrations. r²SCAN+rVV10, optB88-vdW and RPBE are single points on those. optB88-vdW is close kin to rev-vdW-DF2, so their agreement shows little. RPBE has no dispersion, and can leave a molecule unbound on those structures, which acts as a false barrier to its landing, so its kinetics means little for bulky precursors.", "network": "The steps were listed by rule: the loss of each ligand, the scissions of small fragments, chosen transfers of H and of ligands, and the ways to volatile products. A step outside that list may be faster. A metal complex or silane that any of our cycles doses is taken only in the pose in which it lands, even where a step makes it on the face. Some have a form that is lower by 0.2 to about 2 eV, so such a step can be far too slow. A larger ligand breaks down only by the one or two routes that a rough search with the learned potential PET-MAD found easiest, and takes H in one order. That choice matters: for one Ru precursor, adding other cycles' carbon fragments cut the growth 7 to 600 times, and the precursor's own deposition thousands of times.", "rates": "Harmonic transition-state theory, on the adsorbates' own modes less a saddle's lowest, with those under 50 cm⁻¹ raised to that, and ideal gases with their full entropy. There's no tunnelling, and equivalent paths count once. Diffusion and a molecule's landing in its adsorbed state are assumed to have no barrier. An atom joins or leaves a solid, with no barrier, as a bare adatom. On a flat face a lone one usually lies well above the solid, so the last ligand may leave more easily at a real step or island. A metal atom can also do so with one of the face's O, as at a kink, and in a further run with one halogen. Either can give etching, which may or may not be real. Where DFT's layers of a compound film's own elements, or of Al or Zn, gather into islands, atoms also pass straight between those and the solids, which can speed etching as well as growth, though a step's values are a lone adatom's. Other atoms first have to leave theirs.", "simulation": "Our own mean-field rate equations, with 15 sites a nm² and nothing fitted to measurements, ran from the clean face for up to 100 cycles. Residues can go on building up for thousands, so even a growth that isn't marked as still changing may later fall, or stop. By-products never return, one with a metal, Si or B but no C or H leaves no faster than its vapour pressure in that functional allows (where it isn't also a reactant, and the calculated solids and 100 Pa of O2 can make it up; RPBE's is often many powers of ten above the others', and can give false etching), and the face keeps its structure. In a cycle, residues stay on top and block the face, and a solid that their chemical potentials favour is only noted. The precursor was also run by itself, on the steps that all its cycles on this face share, and once more with its metal's carbides, nitrides, oxides and phosphides free to grow and one atomic layer of the film within reach. Any carbon of its own can also become graphite, with no barrier, in a third such run, and in no other. In those three its own O, and its N except on a nitride, are crowded as its other fragments are. No other solid has a surface of its own, so the model can miss the growth of an oxide that ends a real window. The cycles ended sooner only where they repeated exactly, or were very slow to integrate. Any others are marked as still changing if their deposit varied by over 5% plus 0.005 atoms a nm² in the last 30, unless they swing. A swing's mean can depend on the time steps. Bare foreign adatoms that are under 1e-20 a site name no solid, unless the face also holds islands of them, or bare carbon chains.", "crowding": "A fragment's binding weakens as in DFT's layers of it, or of one with the same two or more atoms other than H, and steeply beyond the densest, which a small cell can make too sharp for a large ligand. Any other, and NH3, is raised by the layer's spreading pressure times its van der Waals footprint, and if it's volatile by at most its binding. Any attraction in DFT's layers is left out, unless single atoms gather into islands. A gas with a calculated vapour pressure counts as volatile above 1e-4 Pa, a sharp switch that can itself start or stop the growth. Only this cycle's own layers lend their curves, so another cycle on this face may crowd the same fragment differently. A molecule that may lie on top of the layer takes almost no room, so one that evaporates slowly can pile up past a layer. A metal complex's saddle is raised as its reactants are, and any other by the mean of its two sides. There are no hydrogen bonds between unlike species, so NH3 and H2O are hindered too much. In 5678 of our rev-vdW-DF2 calculations of a fragment or a saddle in a layer of another, made after this rule was chosen, the mean rise was 0.52 eV, and 0.80 eV by this rule, whose mean error was 0.50 eV (77% of the rises' mean size). 40% of those layers were of O, CO, Cl or F, and 75% on pure metals. A full layer can jam, since a step's products need their whole size in it, which can give a false lack of growth. Growth can be very sensitive to those sizes: making one residue 7% smaller cut one cycle's a hundredfold, and giving fragments that differ only in H their own sizes, in place of one, moved some onsets by over 200 K, in several functionals alike. The model also assumes that H crowds only H, that bare metal atoms crowd only each other, that a co-reactant's own O, N, halogen, Si, B, Al or Zn species crowd only each other (but for O beside a halide or oxide precursor), and that all the rest crowd each other. In DFT's layers those groups do crowd each other. The assumption stands in for a real layer's defects and for reactions on top of it, so the groups' amounts can add up to more than a real face holds. One further run has a single group. Where a layer was calculated in two cells, and its lone fragment binds more strongly in the wider one than in the narrower, that gain is left out, as is any smaller repulsion."}, "checks_against_measurements": ["This model missed our pass mark against published processes (70% of each outcome right, and temperatures within 50 K, better than guessing their median and 75% in order). So did an earlier version, whose cases guided its changes. It ran at its own doses, on flat faces, and is fitted to no case, but wasn't built blind to any. Growth counted, self-limited or not, at any temperature that the paper tried, unless one foreign solid stayed favoured. The figures are rev-vdW-DF2's. Its new cases are too few for a pass. Of 6 processes that grew the metal, it grew it in 3, but all of those are just old cases with one more dose. In 6 that grew an oxide or a nitride, it grew no metal, but nothing else either. For 7 precursors, its temperatures of decomposition were a mean 219 K from the published ones (42% of the absolute temperature; +162 K with its sign), or 120 K (23%; +40 K) if their carbon can become graphite, against 85 K for guessing their median. Many of the published ones are only upper bounds, and one is disputed. On the old cases, which are no test of the changes, it grew the metal in 19 of the 24 that did (RPBE in 4, and rev-vdW-DF2 in 2 if every adsorbate crowds every other), and wrongly in 3 of the 11 that didn't. It was off by 78 K (16%; +58 K) in 18 lowest reported temperatures of growth, against 47 K for guessing, and by 267 K (50%; +255 K) in 8 of decomposition, or 126 K (24%; +37 K) with graphite, against 86 K. Temperatures outside 50 to 650 °C count as those ends, and without graphite 9 of the 15 precursors didn't decompose below 650 °C. Most of the processes that grew the metal burn the ligands of Ru, Rh or Ir, and none confirms the model's growth from a chloride, or of a silicide or an aluminide.", "The model also missed our pass mark on published processes for Co, Cu, Ni, Pt, W and four nitrides, with no silicide or aluminide among them. They were listed beforehand, but the model was then changed after runs on closely related cycles, and a few weren't calculated. In rev-vdW-DF2 it grew the metal in 13 of 15 that did (7 if every adsorbate crowds every other, and 4 in RPBE), though two of those were only a Cu precursor's own decomposition. The count stayed at 13 until more of nitrogen's steps were added, which made it 14, but that came after these results had been seen, so the gain is no test. It grew the metal in just 2 of 12 more that had been set aside as poorer tests. It grew a conducting nitride in 2 of 10 that did, and only from 450 °C. Of 28 that gave an oxide, another nitride or nothing, it wrongly grew the conductor in 11 (4 with that crowding), and nothing in 14. With O₂ or O₃ as the only co-reactant, all 12 processes of Co, Cu, Ni and W really gave oxides, but it gave the metal in 7. It was off by a mean 122 K (23% of the absolute temperature; +89 K with its sign) in 11 lowest reported temperatures of growth, most of all on the nitrides, against 79 K for guessing their median. In 11 temperatures of decomposition, many only bounds and none on Cu or Ni, it was off by 264 K (51%; +264 K), or 135 K (26%; +84 K) with graphite, against 66 K. Those figures count as 650 °C the 2 that didn't grow below that, and the 7 that didn't decompose (1 with graphite).", "Against the tabulated enthalpies of 26 whole reactions of 12 precursors (halides, carbonyls and RuO₄), for each molecule of precursor, the mean absolute error was 1.57 eV (47% of the mean size) in rev-vdW-DF2, 1.59 (47%) in r²SCAN+rVV10, 1.94 (57%) in optB88-vdW and 1.76 (52%) in RPBE. Every one was too far uphill in every method, so the methods' spread doesn't show this error. VASP repeated three of them in all but RPBE, and was a further 0.05 to 0.36 eV uphill (2% to 13% of the error). In rev-vdW-DF2, 93 differences between them of over 0.3 eV (5.1 on average) were 15% off, and 95% had the right sign. So rev-vdW-DF2 missed our pass mark (0.5 eV and 15%). For 3 that burn two precursors' ligands, the mean absolute error was 5.53 eV (8.9% of the mean size) in rev-vdW-DF2, 4.46 (7.1%) in r²SCAN+rVV10, 5.67 (9.1%) in optB88-vdW and 4.88 (7.8%) in RPBE. So rev-vdW-DF2 missed our pass mark (the same).", "Against 15 barriers of small molecules on Ru, Rh, Ir and NiAl, derived from measurements (three are those of functionals that match molecular beams, one of them RPBE), the mean absolute error was 0.41 eV (46% of the mean size) in rev-vdW-DF2, 0.50 (55%) in r²SCAN+rVV10, 0.35 (39%) in optB88-vdW and 0.16 (18%) in RPBE. On average rev-vdW-DF2 put the 7 from the gas 0.56 eV (77%) too low, the 5 splittings on the surface 0.29 eV (31%) too low and the 3 recombinations 0.28 eV (22%) too high. In rev-vdW-DF2, 29 differences between them of over 0.2 eV (0.87 on average) were 58% off, and 86% had the right sign. So rev-vdW-DF2 missed our pass mark (0.2 eV and 25%, with differences under 50% off and 85% right in sign). RPBE met it. Trends between faces are barely tested. No measured case had a halogen, a precursor or a large ligand, or was on Mo or a silicide.", "Against 9 binding energies of H, O and small molecules on Ru, Rh and Ir, derived from measurements, the mean absolute error was 0.33 eV (29% of the mean size) in rev-vdW-DF2, 0.49 (43%) in r²SCAN+rVV10, 0.33 (29%) in optB88-vdW and 0.29 (25%) in RPBE. In rev-vdW-DF2, all of them were too strong. RPBE's error is mostly that of NH₃ and two alkanes, which it binds too weakly or not at all. In rev-vdW-DF2, 7 differences between them of over 0.2 eV (0.61 on average) were 25% off, and 100% had the right sign. So rev-vdW-DF2 missed our pass mark (0.2 eV and 25%, with differences under 50% off and 85% right in sign). Trends between faces are barely tested. No measured case had a halogen, a precursor or a large ligand, or was on Mo or a compound."], "this_network": {"fragments": 58, "steps": {"with a saddle": 77, "with no saddle on their lowest proposed path": 2, "with an estimated top": 1, "dropped, since a fragment of theirs falls apart by itself": 1}, "layers": 11}, "how_steps_are_given": "Each functional's list is the reaction energy and the barrier (electronic, in eV), and log10 of the rate constant per second at 200, 300 and 400 °C. All are for the bare face, and count from reactants that lie apart, so crowding changes them. A rate is the constant times each reactant's coverage, and a landing's is for one site at its dose's pressure. The bonds and the prefactor are rev-vdW-DF2's, and the prefactor goes with the electronic barrier at 300 °C. The lists of fastest steps rank only scissions, chosen transfers and desorption, and not additions or most other reverse steps, which may be faster.", "cycle": {"simulation": "rev-vdW-DF2's at 625 °C", "outcome": "self-limited growth, with solid MoC favoured; the precursor by itself deposits more if its residues can form MoC", "its last cycle's balance for each Mo atom, to two figures, without traces but with side reactions, which an endless supply of gas can make huge": "Mo(PhEt)2(g) + 2.7 CH3OH(g) → Mo(s) + 0.052 PhEt(g) + 1.9 cyclo[C(CHCH2)CHCHCHCHCH](g) + 2.6 HCHO(g) + 0.083 CO(g) + 4.7 H2(g)", "route": "One closed route along that cycle's net flows, for one unit of Mo. Others run beside it, so its net reaction needn't be the balance. On balance this route takes up no CH3OH.", "net": {"reaction": "Mo(PhEt)2(g) → Mo(s) + 2 cyclo[C(CHCH2)CHCHCHCHCH](g) + 2 H2(g)", "electronic energy, and free energy at 200, 300 and 400 °C with each gas at 1 bar, in eV": {"rev-vdW-DF2": [1.46, -1.24, -1.72, -2.19], "r²SCAN+rVV10": [1.77, -0.93, -1.41, -1.88], "optB88-vdW": [1.3, -1.4, -1.87, -2.35], "RPBE": [0.83, -1.88, -2.35, -2.82]}, "agreement": "The functionals agree on the sign at 300 °C, where they differ by up to 0.94 eV, or 51% of its mean size.", "by_other_methods": {"about": "Enthalpy at 298 K, partly from measurement. The gases and the solid's free atoms are in each method, in Gaussians, with rev-vdW-DF2's vibrations. The atoms condense by their elements' measured enthalpies of sublimation (CRC Handbook, 2000), and a compound forms from its elements in rev-vdW-DF2. It has no spin–orbit coupling, whose lowering of a heavy atom would put deposition further downhill. No rate or simulation uses it. Against the tabulated enthalpies of 12 reductions of gaseous halides and oxides by H₂, the mean absolute error was 0.46 eV (20% of the mean size) in ωB97M-V, 0.55 (23%) in ωB97M(2) and 0.35 (15%) in CCSD(T). So ωB97M-V missed our pass mark (0.5 eV and 15%). On the 26 reactions by which the slabs' methods were checked, the mean absolute error was 0.72 eV (21% of the mean size) in ωB97M-V, 0.85 (25%) in ωB97M(2) and 0.32 (9.4%) in CCSD(T). On the 3 that burn ligands, the mean absolute error was 1.68 eV (2.7% of the mean size) in ωB97M-V, 1.68 (2.7%) in ωB97M(2) and 0.32 (2.1%) in CCSD(T) (on the 1 that gave a value). No scored case had Rh or Ir.", "enthalpy_at_25_°C_eV": {"CCSD(T)": 1.08, "ωB97M-V": 0.65, "ωB97M(2)": 1.57}}}, "doses": [{"dose": "Mo(PhEt)2", "sum": "Mo(PhEt)2(g) → Mo(s) + 2 cyclo[C(CHCH2)CHCHCHCHCH](g) + 2 H2(g)", "steps": [{"step": "Mo(PhEt)2(g) → Mo(PhEt)2*", "rev-vdW-DF2": [-2.61, 0.0, 3.7, 3.6, 3.6], "r²SCAN+rVV10": [-3.02, 0.0, 3.7, 3.6, 3.6], "optB88-vdW": [-2.61, 0.0, 3.7, 3.6, 3.6], "RPBE": [0.31, 0.31, -3.7, -3.2, -2.9]}, {"step": "Mo(PhEt)2* → Mo(cyclo[C(CHCH3)CHCHCHCHCH])(PhEt)* + H*", "note": "Its top isn't a converged saddle, but is held where a learned potential's was.", "rev-vdW-DF2": [-3.34, 0.0, 13.0, 13.1, 13.1], "r²SCAN+rVV10": [-3.68, 0.0, 13.0, 13.1, 13.1], "optB88-vdW": [-3.11, 0.0, 13.0, 13.1, 13.1], "RPBE": [-2.86, 0.0, 13.0, 13.1, 13.1], "log10_prefactor": 13.1}, {"step": "Mo(cyclo[C(CHCH3)CHCHCHCHCH])(PhEt)* → Mo(PhEt)* + cyclo[C(CHCH3)CHCHCHCHCH]*", "rev-vdW-DF2": [-0.32, 0.48, 7.7, 8.6, 9.2], "r²SCAN+rVV10": [-0.33, 0.51, 7.4, 8.3, 9.0], "optB88-vdW": [-0.43, 0.43, 8.2, 9.0, 9.5], "RPBE": [-0.88, 0.43, 8.2, 9.0, 9.6], "bonds_at_the_saddle": "Mo–C 2.95 Å", "log10_prefactor": 12.8}, {"step": "Mo(PhEt)* → Mo(cyclo[C(CHCH3)CHCHCHCHCH])* + H*", "rev-vdW-DF2": [-0.24, 0.47, 9.0, 9.5, 9.9], "r²SCAN+rVV10": [-0.28, 0.45, 9.3, 9.7, 10.1], "optB88-vdW": [-0.24, 0.59, 7.8, 8.5, 9.0], "RPBE": [-0.04, 1.02, 3.2, 4.7, 5.8], "bonds_at_the_saddle": "C–H 1.48 Å", "log10_prefactor": 13.7}, {"step": "Mo(cyclo[C(CHCH3)CHCHCHCHCH])* → Mo* + cyclo[C(CHCH3)CHCHCHCHCH]*", "note": "Its lowest proposed path only rose, with no saddle, so the barrier is a lower bound for that path.", "rev-vdW-DF2": [0.23, 1.14, 1.5, 3.4, 4.8], "r²SCAN+rVV10": [0.22, 1.13, 1.6, 3.5, 4.9], "optB88-vdW": [0.25, 1.24, 0.4, 2.5, 4.0], "RPBE": [0.63, 1.66, -4.1, -1.1, 0.9], "log10_prefactor": 13.5}, {"step": "cyclo[C(CHCH3)CHCHCHCHCH]* → cyclo[C(CHCH2)CHCHCHCHCH]* + H*", "times": "2", "rev-vdW-DF2": [-0.31, 0.41, 10.6, 11.1, 11.4], "r²SCAN+rVV10": [-0.44, 0.42, 10.5, 11.0, 11.3], "optB88-vdW": [-0.23, 0.47, 10.0, 10.5, 11.0], "RPBE": [-0.13, 0.44, 10.3, 10.8, 11.2], "bonds_at_the_saddle": "C–H 1.54 Å", "log10_prefactor": 14.7}, {"step": "cyclo[C(CHCH2)CHCHCHCHCH]* → cyclo[C(CHCH2)CHCHCHCHCH](g)", "times": "2", "rev-vdW-DF2": [3.16, 3.16, -15.4, -9.3, -5.2], "r²SCAN+rVV10": [3.64, 3.64, -20.4, -13.5, -8.7], "optB88-vdW": [2.96, 2.96, -13.3, -7.6, -3.7], "RPBE": [1.12, 1.12, 6.3, 8.6, 10.1], "log10_prefactor": 18.4}, {"step": "2 H* → H2*", "times": "2", "rev-vdW-DF2": [0.9, 1.0, 2.9, 4.7, 6.0], "r²SCAN+rVV10": [1.05, 1.12, 1.6, 3.7, 5.1], "optB88-vdW": [0.91, 1.03, 2.6, 4.5, 5.8], "RPBE": [0.9, 1.0, 2.9, 4.7, 6.0], "bonds_at_the_saddle": "H–H 1.21 Å", "log10_prefactor": 13.5}, {"step": "H2* → H2(g)", "times": "2", "rev-vdW-DF2": [0.22, 0.22, 12.4, 12.7, 12.9], "r²SCAN+rVV10": [0.3, 0.3, 11.6, 12.0, 12.3], "optB88-vdW": [0.19, 0.19, 12.8, 13.0, 13.1], "RPBE": [0.03, 0.03, 13.0, 13.1, 13.1], "log10_prefactor": 14.7}, {"step": "Mo* → Mo(s)", "reaction_energy_eV": {"rev-vdW-DF2": -0.21, "r²SCAN+rVV10": -0.24, "optB88-vdW": -0.19, "RPBE": -0.17}}]}]}, "competing_reactions": {"fastest_steps_of_each_reactant_and_ligand": {"Mo(PhEt)2*": [{"step": "Mo(PhEt)2* → Mo(cyclo[C(CHCH3)CHCHCHCHCH])(PhEt)* + H*", "values": "as above"}, {"step": "Mo(PhEt)2* → Mo(PhEt)* + PhEt*", "rev-vdW-DF2": [-3.13, 0.15, 11.0, 11.3, 11.5], "r²SCAN+rVV10": [-3.42, 0.21, 10.3, 10.8, 11.1], "optB88-vdW": [-2.97, 0.1, 11.5, 11.7, 11.9], "RPBE": [-3.24, 0.05, 12.1, 12.2, 12.3], "bonds_at_the_saddle": "Mo–C 2.90 Å", "log10_prefactor": 12.6}, {"step": "Mo(PhEt)2* → Mo(PhEt)2(g)", "rev-vdW-DF2": [2.61, 2.61, -10.8, -5.8, -2.3], "r²SCAN+rVV10": [3.02, 3.02, -15.1, -9.3, -5.3], "optB88-vdW": [2.61, 2.61, -10.7, -5.7, -2.3], "RPBE": [-0.31, 0.0, 13.0, 13.1, 13.1], "log10_prefactor": 17.2}], "CH3OH*": [{"step": "CH3OH* → CH3O* + H*", "rev-vdW-DF2": [-1.11, 0.43, 10.4, 10.8, 11.2], "r²SCAN+rVV10": [-1.26, 0.49, 9.7, 10.3, 10.7], "optB88-vdW": [-1.16, 0.43, 10.3, 10.8, 11.1], "RPBE": [-0.92, 0.54, 9.2, 9.9, 10.4], "bonds_at_the_saddle": "O–H 1.31 Å", "log10_prefactor": 14.6}, {"step": "CH3OH* → CH3OH(g)", "rev-vdW-DF2": [0.91, 0.91, 6.9, 8.4, 9.4], "r²SCAN+rVV10": [1.03, 1.03, 5.5, 7.3, 8.5], "optB88-vdW": [0.93, 0.93, 6.6, 8.2, 9.2], "RPBE": [0.39, 0.39, 12.4, 12.9, 13.1], "log10_prefactor": 16.3}, {"step": "CH3OH* → CH2OH* + H*", "rev-vdW-DF2": [-0.33, 0.81, 5.3, 6.5, 7.4], "r²SCAN+rVV10": [-0.47, 0.86, 4.8, 6.1, 7.1], "optB88-vdW": [-0.28, 0.88, 4.6, 5.9, 6.9], "RPBE": [-0.07, 0.92, 4.1, 5.6, 6.6], "bonds_at_the_saddle": "C–H 1.48 Å", "log10_prefactor": 13.7}], "PhEt*": [{"step": "PhEt* → cyclo[C(CHCH3)CHCHCHCHCH]* + H*", "rev-vdW-DF2": [-0.53, 0.26, 11.3, 11.6, 11.9], "r²SCAN+rVV10": [-0.59, 0.27, 11.2, 11.5, 11.8], "optB88-vdW": [-0.57, 0.3, 10.9, 11.3, 11.5], "RPBE": [-0.5, 0.33, 10.6, 11.0, 11.3], "bonds_at_the_saddle": "C–H 1.56 Å", "log10_prefactor": 13.9}, {"step": "PhEt* → PhEt(g)", "rev-vdW-DF2": [2.04, 2.04, -4.0, -0.1, 2.6], "r²SCAN+rVV10": [2.41, 2.41, -7.9, -3.3, -0.1], "optB88-vdW": [1.88, 1.88, -2.3, 1.3, 3.8], "RPBE": [0.08, 0.08, 13.0, 13.1, 13.1], "log10_prefactor": 17.9}]}, "the_precursor_alone": {"about": "One dose and purge of the precursor on the clean face at 400 °C, in rev-vdW-DF2's simulation.", "gases_given_off_less_taken_up_per_nm2": {"H2(g)": 9.9, "Mo(PhEt)2(g)": -2.1, "cyclo[C(CHCH2)CHCHCHCHCH](g)": 1.7, "PhEt(g)": 0.41}, "left_on_each_nm2": {"C2*": 2.2, "CCCHCHCC*": 2.0, "Mo*": 0.97}, "one_of_its_routes": "Mo(PhEt)2(g) → Mo(s) + 2 cyclo[C(CHCH2)CHCHCHCHCH](g) + 2 H2(g)", "steps": [{"step": "Mo(PhEt)2(g) → Mo(PhEt)2*", "values": "as above"}, {"step": "Mo(PhEt)2* → Mo(cyclo[C(CHCH3)CHCHCHCHCH])(PhEt)* + H*", "values": "as above"}, {"step": "Mo(cyclo[C(CHCH3)CHCHCHCHCH])(PhEt)* → Mo(PhEt)* + cyclo[C(CHCH3)CHCHCHCHCH]*", "values": "as above"}, {"step": "Mo(PhEt)* → Mo(cyclo[C(CHCH3)CHCHCHCHCH])* + H*", "values": "as above"}, {"step": "Mo(cyclo[C(CHCH3)CHCHCHCHCH])* → Mo* + cyclo[C(CHCH3)CHCHCHCHCH]*", "values": "as above"}, {"step": "cyclo[C(CHCH3)CHCHCHCHCH]* → cyclo[C(CHCH2)CHCHCHCHCH]* + H*", "times": "2", "values": "as above"}, {"step": "cyclo[C(CHCH2)CHCHCHCHCH]* → cyclo[C(CHCH2)CHCHCHCHCH](g)", "times": "2", "values": "as above"}, {"step": "2 H* → H2*", "times": "2", "values": "as above"}, {"step": "H2* → H2(g)", "times": "2", "values": "as above"}, {"step": "Mo* → Mo(s)", "values": "as above"}]}, "by_thermodynamics": {"about": "Each reactant's most favourable overall reaction by itself or with the film, whatever its rate, among the calculated solids and this network's gases, by rev-vdW-DF2's free energy at 300 °C.", "Mo(PhEt)2": {"reaction": "31 Mo(s) + Mo(PhEt)2(g) → 16 Mo2C(s) + 10 H2(g)", "electronic energy, and free energy at 200, 300 and 400 °C with each gas at 1 bar, in eV": {"rev-vdW-DF2": [-8.81, -16.41, -17.45, -18.54], "r²SCAN+rVV10": [-7.02, -14.62, -15.66, -16.75], "optB88-vdW": [-8.04, -15.63, -16.67, -17.76], "RPBE": [-4.61, -12.21, -13.25, -14.34]}, "agreement": "The functionals agree on the sign at 300 °C, where they differ by up to 4.20 eV, or 27% of its mean size."}, "CH3OH": {"reaction": "5/2 Mo(s) + CH3OH(g) → Mo2C(s) + 1/2 MoO2(s) + 2 H2(g)", "electronic energy, and free energy at 200, 300 and 400 °C with each gas at 1 bar, in eV": {"rev-vdW-DF2": [-1.41, -2.13, -2.19, -2.26], "r²SCAN+rVV10": [-1.32, -2.03, -2.09, -2.16], "optB88-vdW": [-1.53, -2.25, -2.31, -2.38], "RPBE": [-0.63, -1.35, -1.41, -1.48]}, "agreement": "The functionals agree on the sign at 300 °C, where they differ by up to 0.90 eV, or 45% of its mean size."}}, "decomposition_in_the_gas": {"method": "Single points in Gaussian bases in our DFT code, on PBE0-D3(BJ) structures, for the single steps that a search with the learned potential OrbMol-v2 found likeliest. Saddles have transition-state theory's rates, and bonds that break without one a ceiling, from rejoining at every collision. The rates are for 10 Pa of the vapour in 100 Pa of N2, and are forward ones alone, so less is lost where the products rejoin. Surfaces, chains and routes of several steps aren't counted, and can be far faster. Against 5 measured rates of silanes' and aluminium alkyls' eliminations at high pressure, the rates were off by a mean factor of 18.1 in ωB97M-V, 19.8 in PBE0-D3(BJ) and 86.0 in r²SCAN-D4. As free-energy barriers, in ωB97M-V, 8 differences between them of over 0.2 eV (0.68 on average) were 29% off, and 100% had the right sign. So ωB97M-V missed our pass mark (tenfold, with differences under 50% off and 85% right in sign). No transition metal's rate was checked, nor the slowing at low pressure. These rates aren't in the simulation.", "Mo(PhEt)2": {"fastest_at_400_°C": "Mo(PhEt)2 → Mo(cyclo[C(CH2)CHCHCHCHCH])(PhEt) + CH3", "log10 of a ceiling on the calculated channels' forward rate per second at 200, 300 and 400 °C": {"ωB97M-V": [-14.9, -8.8, -4.5], "PBE0-D3(BJ)": [-14.3, -8.4, -4.2], "r²SCAN-D4": [-11.4, -6.0, -2.1], "ωB97M(2)": [-17.5, -11.0, -6.4]}}, "CH3OH": {"fastest_at_400_°C": "CH3OH → CH3 + OH", "log10 of a ceiling on the calculated channels' forward rate per second at 200, 300 and 400 °C": {"ωB97M-V": [-27.2, -20.1, -15.0], "PBE0-D3(BJ)": [-26.3, -19.3, -14.4], "r²SCAN-D4": [-24.5, -17.9, -13.2], "ωB97M(2)": [-27.5, -20.3, -15.2], "CCSD(T)": [-26.8, -19.7, -14.8]}}}}, "simulated_growth": {"about": "Simulated every 25 °C. Growth is the metal's atoms a nm² in the last cycle, and counts from 0.15. It's unlimited, as in chemical vapour deposition, if it's over 30 or if a dose of the precursor by itself still deposits over a quarter as much after 200 to 1,900 s of it, on the shared steps, which lack any traps or routes that this cycle's add. That deposit may then still be changing, by tenfold or more. What one reactant deposits otherwise is named at about that share, and etching is a net loss of the metal. Such rates assume an endless supply of gas. Self-limited growth needn't be saturated, since the cycle may clear the residues that stop a reactant by itself. A window is where growth is self-limited, the metal's share of the deposit is within 9 at.% of the film's, the precursor doesn't go on depositing with its residues, and no foreign solid is named. One is named only if it's favoured at the end of every dose (in unlimited growth, of the precursor's), among the elements and the incomplete set of compounds, nearly all binary, that were calculated. The face also has to hold over one atom a nm² of each of its foreign elements, even if only in whole ligands, so a solid may be favoured within a window too. Of several, the one that gains most for each of its atoms is named, though another may be more stable. Wherever growth passed those tests as self-limited, up to five cycles were also run with the precursor's dose 100 times as long, and likewise with that of any co-reactant with Al or Zn. The precursor's part of a deposit is its metal, and that co-reactant's is all the rest. Unless that part was then under 4.5 atoms a nm², or under 7.5 times the usual growth, whole runs followed with the dose 10 and 100 times as long, and one that swings gives its mean. A rise from one length to the next is steep if each usual dose's length adds over 0.15 atoms a nm², and over a quarter of the usual growth. Growth doesn't count as self-limited where that part passes 45 atoms a nm² (80 for the precursor on a metal, with a co-reactant of Si or B, or with one of Al or Zn where the precursor alone deposits under 0.15) with or after a steep rise, even if it then levels off. Where the hundredfold dose gave under 45, but over 13.5 and over 22.5 times the usual growth, a dose 1,000 times as long was run too, which counts only if its own rise is steep. All those runs start from the clean face, which a longer dose can poison sooner, so a rise can be missed. The amounts are given up to 400 °C, and not for the further runs. All four functionals put every checked deposition from a halide, a carbonyl or RuO4 too far uphill, by about half of its enthalpy's mean size, so a lack of growth, or etching, may be false even where they agree.", "doubt": "As the precursor lands, a ligand already lets go of much of its hold on the metal, so its binding includes that, and its first barriers aren't those of the whole molecule. Whether a search finds such a form is partly chance, and can make similar precursors' binding differ by over 2 eV. The precursor's carbon has no sink in the model's main runs, so any that stays shuts the face, and limits the growth by assumption. A lack of deposition by the precursor alone, or a window's upper end, is therefore no sign that it's stable. In the other limit, if its carbon can also become graphite with no barrier, which may be too easy, the precursor alone first goes on depositing at 50 °C in rev-vdW-DF2. Only bare C atoms and chains become graphite, so any other fragments can jam the face, and delay that by over 100 K.", "rev-vdW-DF2": {"°C": [100, 150, 200, 250, 300, 350, 400], "Mo in a cycle": [0, 0, 0, 0, 0, 0, 0], "Mo from the precursor alone, with no sink for its carbon": [0, 0, 0], "the same if its residues can form solids": [0, 0, 0, 0, 0, 0], "Mo from the precursor alone, if its residues can form solids, and its carbon graphite, with no barrier": [59, 75], "C left in broken ligands by its first dose": [16, 16, 16, 16, 16, 16, 16], "at_400_°C_where_the_cycles_give_no_growth": {"left_on_each_nm2": {"C2*": 2.5, "CCCHCHCC*": 1.9, "Mo*": 0.97, "O*": 0.16}}}, "r²SCAN+rVV10": {"outcomes": {"50 °C": "no growth of Mo, with solid MoC favoured", "75 °C": "no growth of Mo, with solid C favoured", "175 to 550 °C": "no growth of Mo, with solid C favoured", "575 to 625 °C": "no growth of Mo, with solid C favoured; the precursor by itself deposits more if its residues can form Mo2C", "650 °C": "no growth of Mo, with solid C favoured; the precursor by itself deposits more if its residues can form MoC"}, "°C": [100, 150, 200, 250, 300, 350, 400], "Mo in a cycle": [0, 0, 0, 0, 0, 0, 0], "Mo from the precursor alone, with no sink for its carbon": [0.0096, 0, 0], "the same if its residues can form solids": [0, 0, 0, 0, 0], "Mo from the precursor alone, if its residues can form solids, and its carbon graphite, with no barrier": [87], "C left in broken ligands by its first dose": [16, 16, 16, 16, 16, 16, 16], "at_400_°C_where_the_cycles_give_no_growth": {"left_on_each_nm2": {"C2*": 2.3, "CCCHCHCC*": 2.0, "Mo*": 0.56, "O*": 0.24}}}, "optB88-vdW": {"outcomes": {"50 to 500 °C": "no growth of Mo, with solid C favoured", "525 to 550 °C": "no growth of Mo, with solid C favoured; the precursor by itself deposits more if its residues can form Mo2C", "575 °C": "self-limited growth, with solid MoC favoured; the precursor by itself deposits more if its residues can form Mo2C", "600 to 625 °C": "self-limited growth, with solid MoC favoured; the precursor by itself deposits more if its residues can form MoC", "650 °C": "growth, with solid MoC favoured; the deposit rises steeply with a longer dose of Mo(PhEt)2, to several layers; the precursor by itself deposits more if its residues can form MoC"}, "°C": [100, 150, 200, 250, 300, 350, 400], "Mo in a cycle": [0, 0, 0, 0, 0, 0, 0], "Mo from the precursor alone, with no sink for its carbon": [0, 0, 0, 0], "Mo from the precursor alone, if its residues can form solids, and its carbon graphite, with no barrier": [260], "C left in broken ligands by its first dose": [18, 16, 16, 16, 16, 16, 16], "at_400_°C_where_the_cycles_give_no_growth": {"left_on_each_nm2": {"C2*": 2.9, "CCCHCHCC*": 1.9, "Mo*": 1.2, "O*": 0.74}}}, "RPBE": {"outcomes": {"50 to 650 °C": "no growth of Mo, with solid Mo2C favoured"}, "°C": [100, 150, 200, 250, 300, 350, 400], "Mo in a cycle": [0, 0, 0, 0, 0, 0.0057, 0.0092], "Mo from the precursor alone, with no sink for its carbon": [0, 0, 0, 0, 0.011, 0.014, 0.021], "Mo from the precursor alone, if its residues can form solids, and its carbon graphite, with no barrier": [0, 0, 0, 0, 0.011, 0.014, 0.021], "C left in broken ligands by its first dose": [0.0081, 0.014, 0.025, 0.042, 0.046, 0, 0], "at_400_°C_where_the_cycles_give_no_growth": {"left_on_each_nm2": {"O*": 8.2, "C2*": 5.5, "Mo*": 1.9, "C*": 0.41}, "most_limiting_step": "Mo(PhEt)2(g) → Mo(PhEt)2*, in the dose and purge of Mo(PhEt)2. Its barrier on the bare face is 0.31 eV. Made ten times faster both ways, it raises the growth a few cycles later from 0.0092 to 0.018, the most of 27 tried that pile up no residue. Over the last 20 of 200 more cycles the mean growth is 0.018 with that haste, and 0.0092 without."}}, "rev-vdW-DF2, if every adsorbate crowds every other": {"50 °C": "no growth of Mo, with solid C favoured", "75 °C": "no growth of Mo, with solid C favoured; the precursor by itself deposits more if its residues can form Mo2C", "125 to 200 °C": "no growth of Mo, with solid MoC favoured", "225 to 475 °C": "no growth of Mo, with solid C favoured", "500 to 525 °C": "no growth of Mo, with solid MoC favoured; the precursor by itself deposits more if its residues can form Mo2C", "550 to 575 °C": "self-limited growth, with solid MoC favoured; the precursor by itself deposits more if its residues can form Mo2C", "600 to 625 °C": "self-limited growth, with solid Mo2C favoured; the precursor by itself deposits more if its residues can form Mo2C", "650 °C": "growth, with solid Mo2C favoured; the deposit rises steeply with a longer dose of Mo(PhEt)2, to several layers; the precursor by itself deposits more if its residues can form MoC"}}, "one_simulated_cycle": {"about": "Cycle 44 of rev-vdW-DF2's simulation at 625 °C, on each nm². Only the largest amounts are given.", "doses": [{"dose": "Mo(PhEt)2", "gases_given_off_less_taken_up": {"H2(g)": 25, "cyclo[C(CHCH2)CHCHCHCHCH](g)": 25, "Mo(PhEt)2(g)": -13, "PhEt(g)": 0.68, "CO(g)": 0.015}, "left_after_its_purge": {"C2*": 5.8, "Mo*": 2.4, "C*": 0.058}}, {"dose": "CH3OH", "gases_given_off_less_taken_up": {"H2(g)": 36, "CH3OH(g)": -34, "HCHO(g)": 33, "CO(g)": 1.1, "CH3(g)": 0.013}, "left_after_its_purge": {"C2*": 5.8, "Mo*": 2.4, "C*": 0.057}}]}, "simulated_window_up_to_400_°C": {"rev-vdW-DF2": "none", "r²SCAN+rVV10": "none", "optB88-vdW": "none", "RPBE": "none", "agreement": "No functional has one.", "rev-vdW-DF2, if every adsorbate crowds every other": "none"}}